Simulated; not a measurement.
{"formula": "KCeMnWO6", "space_group": "R3m", "property": "refractive index and optical absorption", "method": {"name": "r²SCAN+U by independent particles, moved to HSE06's gap, without excitons, local fields, phonons or spin–orbit coupling", "program": "dft", "known_error": "We have no test on magnets, and in our tests on 54 other crystals with direct gaps over 1.2 eV, it missed the refractive index measured below the gap by 3% on average."}, "notes": ["In a magnet one shift for all transitions is crude, and those within an ion's own shell, which colour many such crystals, are missing. If p, d or f levels of W form a band edge, spin–orbit coupling mixes them, which can brighten a weak or forbidden transition, though not one that parity forbids, and can shrink the spread between polarisations. r²SCAN+U misplaces the f levels of Ce, so the transitions from or to them are unreliable.", "Spin–orbit coupling, which is left out, splits a partly filled f shell, and may change the gap and this spectrum markedly.", "The onsets share the error of HSE06's gap. In our tests on 44 magnetic insulators of 3d metals, HSE06 missed the measured gap, mostly an edge of absorption, by 0.7 eV on average, and was usually too wide.", "The remaining notes are on the crystal's structure and ground state.", "An order of f orbitals can distort a crystal far more here than it really does.", "In our tests on oxides, the gap in r²SCAN with a U missed measured ones by 0.5 eV on average, and was about as often too wide as too narrow.", "r²SCAN+U can choose the wrong magnetic order, or give one to a crystal that really has none."], "caution": "Some of these results are doubtful; see the notes after them.", "structure": {"cell": {"a": 5.742, "c": 13.903}, "sites": [["K", "3a", 0, 0, 0], ["Ce", "3a", 0, 0, 0.4758], ["Mn", "3a", 0, 0, 0.7492], ["W", "3a", 0, 0, 0.2499], ["O", "9b", 0.1503, 0.8497, 0.3442], ["O", "9b", 0.1742, 0.8258, 0.8464]], "relaxed_in": "r²SCAN+U (U = 1 eV on Ce, 1.7 eV on Mn and 3 eV on W)", "starting_structure": "a calculated one from the Alexandria database"}, "values": {"refractive_index_at_long_wavelengths": 2.13, "electronic_permittivity": 4.55, "refractive_index_at_589_nm": 2.22, "refractive_index_at_589_nm_by_polarisation": {"across c": 2.2, "along c": 2.25}, "birefringence_at_long_wavelengths": 0.047, "birefringence_at_589_nm": 0.045, "abbe_number": 15, "onset_of_direct_absorption_at_1_per_μm_eV": 3.01, "onset_above_band_gap_eV": 0.05, "onset_of_direct_absorption_at_10_per_μm_eV": 3.46, "direct_absorption_at_589_nm_per_μm": 0, "efficiency_of_an_ideal_solar_cell_0.5_μm_thick_by_direct_absorption_percent": 4.5}, "ground_state": {"method": "r²SCAN+U", "program": "dft", "energy_above_hull_meV_per_atom": 71, "magnetic_order": "antiferromagnetic"}, "notes_on_the_results": {"notes": ["Every transition is moved up by 1.10 eV, which makes the least direct gap 2.97 eV, as in HSE06. That is also its band gap, to within 0.02 eV.", "The transition across r²SCAN+U's least direct gap is weak: its Kane energy 2|p|²/m is 0.02 eV, as a mean over polarisations (0.02 across c and 0.01 along c). The first transition at that point whose mean Kane energy is 1 eV or more lies 2.76 eV higher.", "Some polarisation reaches 1 per μm at 3.00 eV, and at 3.09 eV all of them do, a spread of 0.09 eV. By axis, it is first reached at 3.00 eV across c and 3.09 eV along c.", "Up to 10 eV, the mean ε₂, smoothed by 0.1 eV, has peaks of 1.9 at 3.8 eV, 6.0 at 6.6 eV and 4.8 at 9.5 eV.", "Sunlight (AM1.5G) offers 2.1 mA/cm² above the band gap of 2.96 eV, of which a film 500 nm thick on a mirror, with no reflection at its front, absorbs 1.8. With only the radiative loss of a perfect absorber with that gap, a film's efficiency would be 4.5%.", "The order of its spins splits polarisations that the given structure makes alike, so the spread of the onsets is unsure, and the birefringence may owe something to that order.", "The remaining notes are on the crystal's structure and ground state.", "The crystal's relaxation began in space group F-43m with 10 atoms in the primitive cell, and didn't keep that symmetry.", "Another structure of this formula, one from the Materials Project in space group Cm, lies 41 meV per atom below the crystal.", "In rougher runs, whose k-points may differ, another magnetic order lies only 1.1 meV per Ce or Mn atom above the one that is given, and has a gap in r²SCAN+U that is about 0.3 eV narrower."]}, "run_times": {"this_property": ["HSE06 single point with band energies, with its SCF unconverged, 2 runs (20 atoms, 30 k-points, bands at 6 k-points, spin-polarised): 2.3 to 4.6 min each on 16 vCPUs (Intel Xeon).", "PBEsol+U single point, 2 runs (20 atoms, 15 k-points, spin-polarised): 41 s to 1.9 min each on 4 vCPUs (Intel Xeon).", "PBEsol+U search for the lowest filling of the orbitals (20 atoms, 15 k-points, spin-polarised, light settings): 2.0 min on 4 vCPUs (Intel Xeon).", "HSE06 single point with band energies (20 atoms, 30 k-points, bands at 6 k-points, spin-polarised): 3.7 min on 16 vCPUs (AMD EPYC).", "r²SCAN+U single point with independent-particle optics, 2 runs (20 atoms, 200 k-points, spin-polarised): 4.9 min (1 k-point for the optics, 73 empty bands) and 59 min (102 empty bands, k·p interpolation between the k-points) on 16 vCPUs (Intel Xeon).", "Together these used 20 vCPU-hours."]}}